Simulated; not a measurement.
{"formula": "Na4CeTb3S8", "space_group": "R-3m", "property": "refractive index and optical absorption", "method": {"name": "r²SCAN by independent particles, moved to HSE06's gap, without excitons, local fields, phonons or spin–orbit coupling", "program": "our DFT code", "known_error": "We have no test on magnets or with 4f electrons held in the core, and in our tests on 54 other crystals with direct gaps over 1.2 eV, it missed the refractive index measured below the gap by 3% on average."}, "notes": ["Spin–orbit coupling, which is left out, splits a partly filled f shell, and may change the gap and this spectrum markedly.", "The onsets share the error of HSE06's gap. We have no test on such magnets, and in our tests on 44 magnetic insulators of 3d metals HSE06 missed the measured gap by 0.7 eV on average.", "The remaining notes are on the crystal's structure and ground state.", "Tb is calculated as trivalent, with its 4f electrons held in the core, so their moment and levels are left out. Its PAW file is pslibrary's, regenerated with an added f projector that was set by agreement with VASP.", "r²SCAN leaves the 4f electron of trivalent Ce at the Fermi level, which can make an insulator a metal. A partly filled 4f shell has several states in r²SCAN, and a calculation can end in one that is up to 0.1 eV per atom above the lowest.", "Beside the open 4f shell of trivalent Ce, Eu or Yb, the gap in r²SCAN usually opens at the 4f levels, and was 4 to 8 times too narrow in our tests on five oxides.", "r²SCAN can choose the wrong magnetic order, or give one to a crystal that really has none."], "caution": "Some of these results are doubtful; see the notes after them.", "structure": {"cell": {"a": 8.071, "c": 19.87}, "sites": [["Na", "3a", 0, 0, 0], ["Na", "9e", 0.5, 0, 0], ["Ce", "3b", 0, 0, 0.5], ["Tb", "9d", 0.5, 0, 0.5], ["S", "6c", 0, 0, 0.2427], ["S", "18h", 0.1627, 0.8373, 0.0896]], "relaxed_in": "r²SCAN", "starting_structure": "a calculated one from the Alexandria database"}, "values": {"refractive_index_at_long_wavelengths": 2.06, "electronic_permittivity": 4.25, "refractive_index_at_589_nm": 2.12, "refractive_index_at_589_nm_by_polarisation": {"across c": 2.16, "along c": 2.04}, "birefringence_at_long_wavelengths": 0.1, "birefringence_at_589_nm": 0.114, "abbe_number": 25, "onset_of_direct_absorption_at_1_per_μm_eV": 3.07, "onset_above_band_gap_eV": 0.3, "onset_of_direct_absorption_at_10_per_μm_eV": 5.47, "direct_absorption_at_589_nm_per_μm": 0, "efficiency_of_an_ideal_solar_cell_0.5_μm_thick_by_direct_absorption_percent": 3.3}, "ground_state": {"method": "r²SCAN", "program": "our DFT code", "energy_above_hull_meV_per_atom": 4, "magnetic_order_without_the_4f_moments_of_Tb": "ferromagnetic", "kind_of_order_is_decided_in_this_method": false}, "notes_on_the_results": {"notes": ["Every transition is moved up by 2.08 eV, which makes the least direct gap 2.77 eV, as in HSE06. That is also its band gap. The calculated cell is nearly 4 copies of a smaller one, whose bands it folds together, so the least direct gap here may be an indirect gap of that smaller cell.", "The transition across r²SCAN's least direct gap, at Γ in this cell's folded zone, is weak: its Kane energy 2|p|²/m is 0.04 eV, as a mean over polarisations (0.06 across c and 0.00 along c). That is summed over the 2 transitions within about 0.03 eV of the lowest. The first transition at that point whose mean Kane energy is 1 eV or more lies 2.62 eV higher.", "Direct absorption that is under 1 per μm, but can still matter in a thick piece, begins at the least direct gap of 2.77 eV.", "Some polarisation reaches 1 per μm at 3.04 eV, but from 4.26 to 5.34 eV none does, and only at 5.35 eV do they all. By axis, it is first reached at 3.04 eV across c and 5.35 eV along c. In between, the strongest absorption falls back to 0.20 per μm, at 4.72 eV.", "Up to 10 eV, the mean ε₂, smoothed by 0.1 eV, has peaks of 7.4 at 6.2 eV and 9.3 at 8.8 eV.", "Sunlight (AM1.5G) offers 3.4 mA/cm² above the band gap of 2.77 eV, of which a film 500 nm thick on a mirror, with no reflection at its front, absorbs 1.5. With only the radiative loss of a perfect absorber with that gap, a film's efficiency would be 3.3%. That is as uncertain as the absorption near the edge.", "The shift exceeds the gap that it corrects, so the strength of the absorption near the edge is uncertain. Where that absorption is strong, the index is uncertain too, even at long wavelengths. In a magnet one shift for all transitions is crude, and those within an ion's own shell, which colour many such crystals, are missing. The 4f electrons of Tb are held in the core, so every transition from or to them is missing, and the real crystal can absorb light below these onsets. r²SCAN misplaces the f levels of Ce, so the transitions from or to them are unreliable.", "A weaker band lies below the main absorption, and the onset at 1 per μm may be either's.", "The remaining notes are on the crystal's structure and ground state.", "The magnetic order is undecided, since the lowest states are too close to rank with confidence. The spins lie 8.1 Å or more apart and hardly couple, so they would be paramagnetic at all but the lowest temperatures."]}, "run_times": {"this_property": ["Our DFT code, HSE06 single point with band energies (16 atoms, 3×3×3 k-mesh, bands at 4 k-points, spin-polarised): 2.3 min on 16 vCPUs (AMD EPYC).", "Our DFT code, r²SCAN single point with independent-particle optics, 2 runs (16 atoms, 128 k-points, spin-polarised): 17 s (1 k-point for the optics, 51 empty bands) and 2.5 min (97 empty bands, k·p interpolation between the k-points) on 16 vCPUs (AMD EPYC).", "Together these used 81 vCPU-minutes."]}}